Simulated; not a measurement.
{"formula": "Ti3O5", "space_group": "C2/c", "property": "electric field gradients and quadrupole couplings", "method": {"name": "r²SCAN+U (U = 1.4 eV on Ti)", "program": "dft", "known_error": "In our tests on 74 crystals, none a known magnet or with a U, 83 quadrupole couplings lay typically 10% from the measured ones, but small ones can be far off, and in four salts with nearly degenerate d orbitals Fe's Mössbauer splittings were mostly 1.6 to 3 times too large."}, "notes": ["The gradients are for atoms at rest. Vzz is the tensor's principal value of largest size. A coupling is the size of eQVzz/h, for the isotope's tabulated quadrupole moment Q (Stone, IAEA, INDC(NDS)-0833, 2021). A site's number counts its element's sites in the structure's order.", "The gradients are those of the magnetic state, whose order, uneven filling of the orbitals or slight distortion can give a site a gradient or an asymmetry that the structure's symmetry forbids. Where it makes a site's atoms differ, the largest is given. An NQR line leaves out the hyperfine field of that order, which would split it.", "The remaining notes are on the crystal's structure and ground state.", "r²SCAN+U can choose the wrong magnetic order, or give one to a crystal that really has none.", "A U can give moments to a compound with one d electron that really has none, as it does the metal SrVO₃, and VO₂, whose ions really pair."], "caution": "The crystal's structure or ground state is in some doubt; see the notes after the results.", "values": {"sites": {"Ti1": {"Vzz_1e21_V_per_m2": 2.89, "asymmetry": 0.22, "Vzz_axis": "towards a neighbouring O", "isotope": "49Ti", "quadrupole_coupling_size_MHz": 17.3, "highest_NQR_line_MHz": 3.68}, "Ti2": {"Vzz_1e21_V_per_m2": 4.77, "asymmetry": 0.22, "Vzz_axis": "at 20° to its shortest bond (to O)", "isotope": "49Ti", "quadrupole_coupling_size_MHz": 28.5, "highest_NQR_line_MHz": 6.07}, "O1": {"Vzz_1e21_V_per_m2": -2.9, "asymmetry": 0.08, "isotope": "17O", "quadrupole_coupling_size_MHz": 1.8, "highest_NQR_line_MHz": 0.538}, "O2": {"Vzz_1e21_V_per_m2": -1.81, "asymmetry": 0.77, "isotope": "17O", "quadrupole_coupling_size_MHz": 1.12, "highest_NQR_line_MHz": 0.307}, "O3": {"Vzz_1e21_V_per_m2": -2.15, "asymmetry": 0.09, "isotope": "17O", "quadrupole_coupling_size_MHz": 1.33, "highest_NQR_line_MHz": 0.399}}}, "structure": {"cell": {"a": 10.406, "b": 5.056, "c": 7.191, "beta": 112.79}, "sites": [["Ti", "4a", 0, 0, 0], ["Ti", "8f", 0.1324, 0.4899, 0.227], ["O", "4e", 0, 0.1877, 0.25], ["O", "8f", 0.0744, 0.3348, 0.942], ["O", "8f", 0.1849, 0.147, 0.6538]], "relaxed_in": "r²SCAN+U (U = 1.4 eV on Ti)", "starting_structure": "a measured one from the Crystallography Open Database"}, "ground_state": {"method": "r²SCAN+U", "program": "dft", "energy_above_hull_meV_per_atom": 5, "magnetic_order": "ferromagnetic", "kind_of_order_is_decided_in_this_method": false}, "notes_on_the_results": {"notes": ["The remaining notes are on the crystal's structure and ground state.", "The crystal lies 5 meV per atom above another structure of this formula, one from the Materials Project in space group C2/m.", "The magnetic order is undecided, since the lowest states are too close to rank with confidence.", "The electrons with a U may settle in several states, and this is the lowest that a search found in this cell."]}, "run_times": {"this_property": ["r²SCAN+U single point with electric field gradients, 2 runs (16 atoms, spin-polarised): 1.7 min (480 k-points) and 2.4 min (1,200 k-points) on 16 vCPUs."]}}